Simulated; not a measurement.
{"formula": "RbLi2PuI6", "space_group": "R3", "property": "magnetic ground state among collinear orders", "method": {"name": "r²SCAN+rVV10", "program": "dft", "known_error": "On compounds of Ce, Yb and the actinides in our tests, it told rightly whether a magnet has a net moment or is an antiferromagnet in 29 of 41, and gave moments to 30 of 43 that have no magnetic order."}, "notes": ["The moments are spins alone, and a site's is that within a sphere whose radius is about 0.4 of its atom's shortest bond.", "The values with spin–orbit coupling rest on a further run, with no atom moved and the spins started along c. All the others leave it out. A small change in an actinide's spin doesn't show that the coupling matters little.", "A partly filled 5f shell has several states in r²SCAN, and a calculation can end in one that is up to 0.1 eV per atom above the lowest, with another gap and another ranking of the magnetic orders.", "The moments on plutonium are the spins alone, without the orbital moment, which opposes the spin and is usually as large or larger. The real moments on plutonium, and their order, may be quite different, or they may vanish. With five 5f electrons plutonium's real moment is about 1 μB at most, and with six it is zero, so a larger spin here doesn't mean a larger real moment.", "r²SCAN puts the filled 5f levels of plutonium too high and the empty ones too low, so the real gap may be much wider than r²SCAN's, as it was by 1.5 to 2 eV in our tests of three dioxides.", "With spin–orbit coupling a gap in r²SCAN+rVV10 is usually too narrow, so it needn't be nearer the real one than the gap without."], "caution": "Some of these results are doubtful; see the notes after them.", "structure": {"cell": {"a": 7.896, "c": 21.221}, "sites": [["Rb", "3a", 0, 0, 0], ["Li", "3a", 0, 0, 0.2055], ["Li", "3a", 0, 0, 0.7176], ["Pu", "3a", 0, 0, 0.5271], ["I", "9b", 0.0043, 0.3542, 0.4591], ["I", "9b", 0.0905, 0.7559, 0.2889]], "relaxed_in": "r²SCAN+rVV10", "starting_structure": "a calculated one from the Alexandria database"}, "values": {"magnetic_order": "ferromagnetic", "kind_of_order_is_decided_in_this_method": false, "net_moment_μB_per_formula_unit": 5.0, "magnetisation_T": 0.15, "site_moments_μB": {"Pu": 4.93}, "with_spin_orbit": {"sizes_of_spin_moments_μB": {"Pu": 4.76}, "net_spin_moment_μB_per_formula_unit": 4.87}, "without_it_on_the_same_k_points": {"sizes_of_spin_moments_μB": {"Pu": 4.93}, "net_spin_moment_μB_per_formula_unit": 5.0}, "list_of_orders_from_another_structure_or_filling": [{"order": "spins opposed in 2/3 of the Pu–Pu pairs at 7.85 Å and half at 8.49 Å", "energy_meV_per_magnetic_atom": -35}, {"order": "spins opposed in 2/3 of the Pu–Pu pairs at 7.85 Å and 2/3 at 8.49 Å", "energy_meV_per_magnetic_atom": -35}, {"order": "spins opposed in 2/3 of the Pu–Pu pairs at 7.85 Å and 1/3 at 8.49 Å", "energy_meV_per_magnetic_atom": -29}, {"order": "parallel spins", "energy_meV_per_magnetic_atom": 0}]}, "ground_state": {"method": "r²SCAN+rVV10", "program": "dft", "energy_above_hull_meV_per_atom": 50}, "notes_on_the_results": {"notes": ["By their coarse meshes of k-points, the list's energies can be several meV off.", "The magnetic order is undecided, since the lowest states are too close to rank with confidence. One of them has opposed spins and no net moment, and the values are for another.", "This is the lowest state found from five collinear starts. The list's distances and energies, per Pu, are from rougher runs with fewer k-points, on the structure to which parallel spins first relaxed. With the two compared states relaxed and with the full k-points, the best other state (spins opposed in 2/3 of the pairs at 7.85 Å and 2/3 at 8.49 Å) lies 0.2 meV per Pu higher. The list leaves out further states, from +0.2 up.", "Parallel spins gain 46 meV per Pu by a distortion that changes the crystal's symmetry, to which an opposed order led, and the comparison allows for that. Much of that gain may come from another filling of the f orbitals, and not from the atoms' moves.", "A distortion to a lower symmetry strains the crystal by up to 0.3% and shifts atoms by up to 0.05 Å, which is averaged out in the structure that is given. Before that averaging, Pu has 6 I at 3.09 to 3.15 Å.", "The list is from before parallel spins gained 46 meV per Pu, so its differences hold much of that gain, and aren't couplings of the spins."]}}